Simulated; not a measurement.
{"formula": "BaMoSbO6", "space_group": "P312", "property": "band gap and magnetic moments under pressure", "method": {"name": "r²SCAN+U (U = 2.7 eV on Mo), from cells of slightly less and more volume with the shape and atoms relaxed, at 0 K", "program": "dft", "known_error": "In our tests of r²SCAN on nine mostly stiff crystals without moments, the gap's dE/d ln V was on average 1.0 eV from the measured one and its dE/dP 7 meV per GPa, though a soft crystal's error per GPa can be many times that, and those tests say nothing of a magnet's slopes."}, "notes": ["The slopes leave out spin–orbit coupling, which can change them.", "The remaining notes are on the crystal's structure and ground state.", "The gap in r²SCAN+U may be too narrow, but a U on Mo or W can also open a gap in a crystal that is really a metal.", "r²SCAN+U can choose the wrong magnetic order, or give one to a crystal that really has none.", "A U can give moments to a compound with one d electron that really has none, as it does the metal SrVO₃, and VO₂, whose ions really pair."], "caution": "Some of these results are doubtful; see the notes after them.", "values": {"gap_slope_with_pressure_meV_per_GPa": 2.9, "gap_slope_with_log_volume_eV": -0.23, "least_direct_gap_slope_with_log_volume_eV": -0.44, "log_moment_slope_with_log_volume": 0.1, "hydrostatic_bulk_modulus_GPa": 78.0}, "structure": {"cell": {"a": 5.363, "c": 5.655}, "sites": [["Ba", "1a", 0, 0, 0], ["Mo", "1d", "1/3", "2/3", 0.5], ["Sb", "1f", "2/3", "1/3", 0.5], ["O", "6l", 0.0018, 0.4016, 0.6978]], "relaxed_in": "r²SCAN+U (U = 2.7 eV on Mo)", "starting_structure": "a calculated one from the Alexandria database"}, "ground_state": {"method": "r²SCAN+U", "program": "dft", "energy_above_hull_meV_per_atom": 70, "band_gap_eV": 1.78, "band_gap_with_spin_orbit_eV": 1.77, "magnetic_order": "antiferromagnetic"}, "notes_on_the_results": {"notes": ["With 2% less and more volume (steps of 0.02 in ln V), and the shape and atoms relaxed, in the same magnetic order, the pressure changes by +1.62 and −1.50 GPa, which is a bulk modulus of 78.0 GPa. Each 1% of volume changes a by 0.14% and c by 0.72%.", "The r²SCAN+U gap changes by +6 meV when squeezed and by −3 meV when stretched, so dE/d ln V is −0.23 eV and dE/dP is 2.9 meV per GPa. The two sides differ, so that slope is rough.", "The least direct gap changes by +10 meV when squeezed and by −7 meV when stretched, so its dE/d ln V is −0.44 eV and its dE/dP is 5.7 meV per GPa.", "The integral of the spin density's size, which is 0.12 μB per atom, changes by −0.20% when squeezed and by +0.22% when stretched, so d ln m/d ln V is 0.10.", "A slope of under 1 eV in the volume is within the method's error, so even its sign is unsure."]}, "run_times": {"this_property": ["r²SCAN+U relaxation in a fixed cell, 7 runs (18 atoms, 147 k-points, spin-polarised): from 32 s (2 steps) to 58 s (5 steps) on 16 vCPUs (AMD EPYC), summing to 5.4 min.", "r²SCAN+U single point with band energies, 3 runs (18 atoms, 147 k-points, spin-polarised): from 32 s (bands at 41 k-points) to 33 s (bands at 53 k-points) on 16 vCPUs (AMD EPYC), summing to 98 s.", "Together these used 1.9 vCPU-hours."]}}